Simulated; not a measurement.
{"formula": "Na2TiOS2", "space_group": "P2_1/c", "property": "lattice thermal conductivity", "of": {"temperature_K": 600}, "method": {"name": "the phonons' Boltzmann equation with three-phonon, four-phonon and isotope scattering, and wave-like tunnelling between branches, on forces from r²SCAN", "program": "The DFT code, phono3py 4.13 and FourPhonon 1.3, with our own scripts for the force constants", "known_error": "In our tests near 300 K, some in PBEsol, crystals that were too anharmonic for this method or had imaginary modes came out at 0.3 to 4 times the measured value."}, "notes": ["The crystal is taken as perfectly ordered, and any mixing of its elements on one kind of site, as in a solid solution, would usually lower the conductivity, and greatly if their masses differ widely.", "An element's sites are numbered in the order in which the structure lists them.", "Wavevectors q are in the reciprocal axes of the conventional cell.", "The remaining notes are on the crystal's structure and ground state.", "The gap in r²SCAN is typically 20 to 30% too narrow, by our tests."], "caution": "Some of these results are doubtful; see the notes after them.", "structure": {"cell": {"a": 6.862, "b": 13.588, "c": 5.739, "beta": 113.26}, "sites": [["Na", "4e", 0.1041, 0.1384, 0.0448], ["Na", "4e", 0.2866, 0.5573, 0.1483], ["Ti", "4e", 0.4776, 0.1835, 0.6592], ["O", "4e", 0.4819, 0.7074, 0.1366], ["S", "4e", 0.1372, 0.1434, 0.5574], ["S", "4e", 0.3088, 0.5583, 0.6486]], "relaxed_in": "r²SCAN", "starting_structure": "a calculated one from the Materials Project"}, "values": {"conductivity_W_per_m_K": null}, "ground_state": {"method": "r²SCAN", "program": "dft", "energy_above_hull_meV_per_atom": 0, "magnetic_order": "none"}, "notes_on_the_results": {"notes": ["The conductivity isn't settled, since at 600 K the calculated widths of its phonons are on average 8.6% of their frequencies, and we trust this perturbation theory only up to 8%. Without four-phonon scattering, whose calculated rates are unsure once they are so high, the mean width would be 3.9%. The fitted force constants give no imaginary phonon.", "The solution itself came to 1.21 W/(m K), as a mean over directions. That and the figures below may be far off, and count as no values. In our tests, crystals that were too anharmonic mostly came out at 0.4 to 0.9 times their measured conductivities, but CuI at 4 times. The force constants were fitted to the forces in 70 randomly displaced supercells, with Born charges found by perturbation theory with r²SCAN.", "By direction, the solution came to 0.98 W/(m K) along a, 0.97 along b and 1.83 along c, and its principal values are 0.84, 0.97 and 1.83. The lowest lies 1° from the normal to b and c.", "The heat capacity is 1.94 MJ/(m³ K). In displacements as large as classical thermal motion's, the cubic forces are 26% of the harmonic ones. The strongest bonds set that figure, which says little of a loosely held atom. Over all the modes, most of which carry little heat, the phonons' widths are on average 8.6% of their frequencies, and would be 3.9% without four-phonon scattering. Four-phonon collisions make 27% of the scattering of those that carry the heat.", "Half of the heat is carried by phonons below 54 cm⁻¹, and nine tenths below 655, in a spectrum that reaches 809 and whose widest gap runs from 283 to 405. Half is carried by free paths of over 5.1 nm, in modes that hold 1.2% of the heat capacity. Half is carried by phonons that are faster than 2.5 km/s, and half by those that live longer than 1.9 ps. These medians follow whichever modes still carry the heat, so more scattering can raise them. Those figures are of the mean over directions. In the worst one, half of the heat is carried by modes that hold 0.24% of the heat capacity, and the carriers' velocities have a median component that way of 1.9 km/s, and their lifetimes a median of 3.9 ps. In the best, those are 1.5%, 2.4 km/s and 1.1 ps.", "By frequency, in steps of 100 cm⁻¹ from zero, the shares of the heat are 71, 9, 2, 0, 4, 1 and 8%, with 5% above 700. By branch, counted from the lowest at each wavevector, the first 6 carry 21, 25, 9, 4, 6 and 2%, and the other 66 together 33%.", "These are the 8 modes with the largest shares of the heat on this mesh of 189 wavevectors, each with its number of equivalent wavevectors, its frequency, speed and lifetime, and their joint share: branch 2 at q = (0, 1/3, 0), ×2, 24 cm⁻¹, 2.8 km/s, 40 ps, 7.4%; branch 1 at q = (1/7, 0, 0), ×2, 18 cm⁻¹, 2.3 km/s, 56 ps, 5.4%; branch 2 at q = (1/7, 0, −1/9), ×2, 23 cm⁻¹, 2.9 km/s, 20 ps, 3.0%; branch 2 at q = (0, 0, 1/9), ×2, 21 cm⁻¹, 3.0 km/s, 18 ps, 2.7%; branch 2 at q = (1/7, 1/3, 0), ×4, 30 cm⁻¹, 2.5 km/s, 12 ps, 2.6%; branch 3 at q = (1/7, 0, −1/9), ×2, 40 cm⁻¹, 5.3 km/s, 4.8 ps, 2.5%; branch 3 at q = (0, 0, 1/9), ×2, 39 cm⁻¹, 5.6 km/s, 3.8 ps, 2.0%; branch 5 at q = (1/7, 1/3, −1/9), ×4, 55 cm⁻¹, 4.4 km/s, 2.3 ps, 1.5%. The modes nearest Γ also stand for the longer waves that the mesh misses, so their shares, and those of the lowest frequencies, depend on the mesh. The four-phonon rates are sampled at random, so the lifetime and share of a mode that is scattered mostly that way can be far off.", "It would be 37% higher without four-phonon scattering, the same with one isotope of each element, and 1% lower by relaxation times, which treat every collision as resisting the flow. Tunnelling between modes gives 29% of it, or 0.35 W/(m K), which is left out of the shares of the heat above. Our own correction for the longest sound waves, which phono3py's mesh samples poorly, gives 11% of the conductivity. In grains of 100 nm, whose walls scatter every phonon, it is 1.07 W/(m K), or 88% as much. That includes 0.35 W/(m K) of tunnelling, which was calculated again with the walls' scattering added to the modes' widths. Of the heat in those grains, tunnelling aside, half is carried below 62 cm⁻¹ and nine tenths below 661, and the lowest three branches carry 48%. With tunnelling, the conductivity within such a grain is 0.85 W/(m K) along a, 0.81 along b and 1.69 along c. Tunnelling isn't calculated again for the mean values without four-phonon scattering and with one isotope of each element, but is held at 0.35 W/(m K).", "By the fitted force constants, the lowest optical mode at Γ is 53 cm⁻¹, with 40% of its kinetic energy on Ti, 26% on S (13% on S1 and 12% on S2), 23% on O and 11% on Na; and the lowest mode of the waves that double the cell, at q = (0, 1/2, 0), is 29 cm⁻¹, with 36% of its kinetic energy on S (19% on S1 and 18% on S2), 28% on Ti, 26% on Na (13% on Na1 and 12% on Na2) and 10% on O. Under 40 cm⁻¹ the fit can be off by tens of cm⁻¹, and can hide a weak instability. A mode can be low because its atoms are heavy, so these shares needn't show which atom is held most loosely.", "At 600 K its phonons are strongly damped. Heat then also shifts their frequencies, which is left out, and can change the value by a third or more.", "A separate calculation of its harmonic spectrum, by frozen waves, found no imaginary mode at its own wavevectors."]}, "run_times": {"this_property": ["Drawing of randomly displaced supercells: 2 s on 4 vCPUs (AMD EPYC).", "r²SCAN single point, 70 runs: from 5 s (120 atoms, 1 k-point) to 48 s (120 atoms, 6 k-points) on 16 vCPUs, summing to 18 min.", "r²SCAN single point, 4 runs (72 atoms, 2 k-points): 22 to 30 s each on 4 vCPUs (Intel Xeon), summing to 1.8 min.", "r²SCAN DFPT permittivity and Born charges with their ground state (24 atoms, 40 k-points, further k-points of its own for the field's response): 25 s on 16 vCPUs (Intel Xeon).", "phono3py and FourPhonon, phonon Boltzmann transport with three-phonon scattering and randomly sampled four-phonon processes, after a fit of force constants to given forces (24 atoms, 189 three-phonon q-points): 5.2 min on 16 vCPUs (AMD EPYC).", "Together these used 6.4 vCPU-hours."]}}